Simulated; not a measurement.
{"formula": "Nb14WIn", "space_group": "P4/mmm", "property": "optical response and colour of a metal", "method": {"name": "r²SCAN", "program": "dft", "known_error": "In our tests on 21 metals, its reflectance near 633 nm missed the measured one by 4 percentage points in the median, but by 19 to 28 in copper, TiN and AuAl₂, and in an earlier test by 38 in VN."}, "notes": ["The spectrum is that of independent particles, without local fields or spin–orbit coupling. The free electrons' damping isn't calculated, but taken as 0.1 eV. The transitions between bands are smeared by 0.1 eV, and their lifetimes, which would smooth peaks and dips, are left out.", "A reflectance is a flat surface's at normal incidence, and the colour is that of its mirror reflection in daylight. They and ε are means over polarisations. The film is free-standing and has that mean ε, and the sunlight is AM1.5G. The sphere is far smaller than the wavelength, and a value for a range is a mean over photon energy.", "The lowest plasmon is taken as the first energy at which ε₁ rises through zero with an ε₂ under 2, or under 5 if that zero is sharp. The strongest peak of energy loss can lie far higher. Over 8 eV ε₁ often grazes zero, so the plasmon can be many eV wide, and another zero could have counted. Its energy hasn't been tested against measurement."], "structure": {"cell": {"a": 6.614, "c": 6.613}, "sites": [["Nb", "1a", 0, 0, 0], ["Nb", "1c", 0.5, 0.5, 0], ["Nb", "2e", 0, 0.5, 0.5], ["Nb", "2f", 0, 0.5, 0], ["Nb", "8r", 0.2418, 0.2418, 0.2474], ["W", "1b", 0, 0, 0.5], ["In", "1d", 0.5, 0.5, 0.5]], "relaxed_in": "r²SCAN", "starting_structure": "a calculated one from the Alexandria database"}, "values": {"unscreened_plasma_energy_of_free_electrons_eV": 5.11, "polarisation_of_plasmon_and_onset": "none, as they are those of the mean ε", "lowest_plasmon_eV": 20.9, "interband_onset_eV": null, "reflectance_percent": {"450 nm": 54, "550 nm": 60, "633 nm": 67, "650 nm": 68}, "permittivity_at_633_nm": {"ε1": -12, "ε2": 24}, "interband_ε2": {"0.5 eV": 109, "0.75 eV": 74, "1 eV": 59, "1.25 eV": 40, "1.5 eV": 34, "2 eV": 23, "3 eV": 18, "5 eV": 17}, "plasmonic_quality_−ε1/ε2_at_633_nm": 0.48, "colour_CIELAB": {"L*": 82, "a*": 4, "b*": 6, "C*": 7}, "sunlight_absorbed_by_an_opaque_piece_percent": 32, "daylight_through_a_10_nm_film_percent": 21, "width_of_hyperbolic_range_eV": 0.0, "absorption_of_a_small_sphere_in_water_um2_per_um3": {"400 to 700 nm": 13, "700 to 1350 nm": 3.2}, "mean_interband_ε2_from_800_to_2500_nm": 59}, "ground_state": {"method": "r²SCAN", "program": "dft", "energy_above_hull_meV_per_atom": 17, "magnetic_order": "none"}, "notes_on_the_results": {"notes": ["The free electrons' plasma energy is 5.11 eV (5.1 across c and 5.2 along c). The mean ε₁ first rises through zero at 3.73 eV, but with an ε₂ of 15 that is too damped to count as a plasmon. The lowest zero that is sharp, or has little loss, is the plasmon at 20.90 eV.", "Up to 8 eV, the mean ε₂ of the transitions between bands has a local peak of 21 at 4.6 eV. It is already over 1 at 0.3 eV, the lowest energy that is looked at, so no onset is given. A clear window, in which it stays under 1 just above the plasmon, is looked for only where the plasmon lies under 5 eV.", "The absorption of a small sphere of it in water has no strong, clear peak between 0.5 and 5 eV, but rises to 30 μm² per μm³ by 5 eV. The sphere's plasmon needs ε₁ near −3.5 and a small ε₂.", "From 3.69 eV to 3.84 eV, ε₁ is negative for one polarisation and positive for another. But to count as hyperbolic it has to be larger in size than ε₂ in both, and no such range is 0.05 eV wide. Within that stretch it comes nearest at 3.76 eV, where ε is 0.28 + 15i across c and −0.26 + 16i along c."]}, "run_times": {"this_property": ["r²SCAN single point with independent-particle optics (16 atoms, 200 k-points, 100-point k-mesh for the optics, 269 bands, k·p interpolation between the k-points): 2.1 min on 4 vCPUs (AMD EPYC)."]}}